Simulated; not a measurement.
{"material": "amorphous Hf₇₀La₃₀ oxynitride with 31% N", "nominal_atomic_percent": {"Hf": 26.91, "La": 11.53, "N": 19.08, "O": 42.48}, "how_its_cells_were_made": "The learned potential PET-MAD-S 1.6 cooled 6 melts of about 102 atoms (starting temperature 4400 to 4500 K) at 97 to 99 K/ps, with its pressure corrected to DFT's, to 45% of their starting temperature, and then to 300 K in a few ps. VASP, in r²SCAN+rVV10 without spin, then relaxed each glass's atoms and volume at 0 K. Springs kept the hot anions from pairing. So fast a quench leaves more disorder than a real glass has, and the composition may really crystallise or unmix.", "cells": 6, "density": {"method": "The volume that VASP's r²SCAN+rVV10 gave after the learned potential's quench.", "known_error": "It was 4% from the measured density (root mean square) in 45 oxide glasses and dense films.", "g_per_cm3": 8.52}, "thermal_conductivity": {"method": "Calculated by the harmonic theory of Allen and Feldman, in r²SCAN+rVV10 without spin, by our plane-wave PAW DFT code. That relaxed each cell's atoms again at its volume, to 0.003 eV/Å, and found its force constants by perturbation theory, at 500 eV and Γ. They were interpolated to 4×4×4 wavevectors, with the long-ranged forces of the Born charges. A mode's diffusivity sums its couplings to the others by the heat flux, and we gave that sum's delta function a Gaussian's standard deviation of 0.94 to 1 meV, which is four spacings of the lower half of the modes. The modes have Bose–Einstein statistics, and the structure is frozen at every temperature. Anharmonicity, the long free paths of sound waves, any electrons' heat and a film's interfaces are left out.", "known_error": "It usually reads low, and it failed its check on films. For about 55 bulk oxide glasses at room temperature, it gave a median 0.8 of the measured value, and 0.65 to 1.1 for eight in ten. About a quarter of those were measured as diffusivities, which we multiplied by our own heat capacities. For 19 oxide and nitride films the median was 0.8 too, but that range was 0.5 to 1.6, and it predicted the changes between one laboratory's films no better than assuming none. In–Zn and In–Ga–Zn oxides read 0.45 to 0.75, and no oxide of Hf or Zr could be checked. Other temperatures are nearly unchecked, and the cold values can be much lower still, as Si₃N₄'s was at 100 K.", "numerical_tests": "In tests on three to fourteen oxide cells each, other k-points, a higher cutoff or HSE06 moved the value at 300 K by under 2%. Twice the atoms moved Al₂O₃'s by 2%, and SiO₂'s by −1 ± 8%. VASP's force constants, with our own sum, agreed within 3% in two cells.", "cautions": ["Some of these results are doubtful; see the notes after them."], "at_300_k_w_per_m_k": 0.759, "its_standard_error_over_the_cells": 0.01, "by_cell_at_300_k_w_per_m_k": {"1": 0.771, "2": 0.741, "3": 0.768, "4": 0.792, "5": 0.698, "6": 0.785}, "thermal_diffusivity_at_300_k_mm2_per_s": 0.334, "by_temperature_w_per_m_k": {"100 K": 0.405, "150 K": 0.539, "200 K": 0.639, "250 K": 0.709, "300 K": 0.759, "400 K": 0.82, "500 K": 0.854, "600 K": 0.874}, "notes_on_the_results": {"cautions": ["In cells 1 and 4, some interpolated modes away from Γ are imaginary, and are left out.", "In cell 4, halving or doubling the Gaussian changes the value at 100 K by 10%."]}}, "minimum_thermal_conductivity": {"method": "Cahill and Pohl's formula, for comparison, with the speeds of sound from Voigt's averages of VASP's r²SCAN+rVV10 elastic constants. For those a learned potential proposed how the ions follow a strain.", "known_error": "For about 75 oxides and nitrides, the value at 300 K was a median 1.0 times the measured one, and 0.7 to 1.6 for eight in ten. Such cells' Young's moduli average about a fifth under the measured ones, so the speeds are probably a tenth low.", "longitudinal_and_transverse_speeds_km_per_s": [4.49, 2.33], "at_300_k_w_per_m_k": 0.79, "at_high_temperature_w_per_m_k": 0.86}, "thermodynamics": {"method": "Our harmonic sums over the same r²SCAN+rVV10 modes of our DFT code, at constant volume.", "known_error": "They weren't checked against measurements. They leave out anharmonicity, expansion, the glass transition and the configurational entropy.", "heat_capacity_j_per_g_k": {"100 K": 0.125, "150 K": 0.177, "200 K": 0.217, "250 K": 0.246, "300 K": 0.266, "400 K": 0.293, "500 K": 0.307, "600 K": 0.316}, "vibrational_entropy_at_300_k_j_per_k_and_mole_of_atoms": 22.7, "zero_point_energy_mev_per_atom": 61.8}, "vibrations": {"method": "Our sums over the same harmonic r²SCAN+rVV10 modes and Allen–Feldman diffusivities of our DFT code, with the cells pooled. A participation ratio is 1 where all atoms share a mode's energy equally.", "known_error": "They weren't checked against measurements. In four cells of various glasses, VASP's wavenumbers agreed within about 5 cm⁻¹ (root mean square). So small a cell describes the lowest band poorly, and overstates a localised mode's participation ratio.", "columns": ["per cent of the modes", "their mean diffusivity in mm²/s", "per cent of the conductivity at 300 K", "their mean participation ratio at Γ", "per cent of the infrared intensity at Γ, by the Born charges of every cell"], "by_wavenumber_per_cm": {"0 to 50": [2.6, 0.749, 7.3, 0.18, 0.2], "50 to 100": [10.6, 0.444, 17.7, 0.26, 1.0], "100 to 150": [12.3, 0.377, 17.1, 0.28, 2.1], "150 to 200": [10.1, 0.316, 11.5, 0.32, 3.7], "200 to 250": [8.1, 0.216, 6.1, 0.32, 6.3], "250 to 300": [6.4, 0.243, 5.2, 0.27, 12.7], "300 to 350": [6.4, 0.296, 5.9, 0.28, 16.0], "350 to 400": [6.9, 0.331, 6.7, 0.3, 15.5], "400 to 450": [6.5, 0.324, 5.7, 0.29, 11.4], "450 to 500": [6.3, 0.319, 5.0, 0.27, 8.4], "500 to 550": [6.2, 0.293, 4.2, 0.27, 6.6], "550 to 600": [5.0, 0.309, 3.2, 0.25, 6.4], "600 to 650": [3.7, 0.291, 2.0, 0.23, 3.3], "650 to 700": [3.1, 0.252, 1.3, 0.21, 1.7], "700 to 750": [2.5, 0.201, 0.8, 0.17, 1.8], "750 to 800": [1.8, 0.102, 0.3, 0.08, 1.5], "800 to 850": [1.2, 0.057, 0.1, 0.04, 0.9], "850 to 900": [0.5, 0.027, 0.0, 0.03, 0.6]}}, "dielectric_response": {"method": "Perturbation theory in r²SCAN+rVV10 by our DFT code, on a shifted 2×2×2 mesh, with the ions' part from the harmonic modes at Γ. One soft mode can dominate that part in a cell, so these are medians over every cell.", "known_error": "These weren't themselves checked against measurements. In 356 oxide cells both constants were a median 2% above those of a method in VASP, whose static constant erred by about 25% against measured oxides. That one was 1.6 to 1.8 times too high for five of nine films with much La or Zr, and only 0.4 to 0.6 of the four highest measured constants, those of Nb₂O₅, SrTa₂O₆, LaLuO₃ and a bismuth borate.", "electronic_dielectric_constant": 5.14, "static_dielectric_constant": 24.6, "mean_born_charges_e": {"Hf": 4.68, "La": 4.29, "N": -3.22, "O": -2.67}}, "run_times": ["r²SCAN+rVV10 relaxation, perturbation theory with a field and Allen–Feldman sums in our DFT code, 6 runs (99 to 104 atoms): 900 to 1,175 s each on 16 vCPUs (AMD EPYC)."]}